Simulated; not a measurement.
{"formula": "Fr2NaBiBr6", "space_group": "Fm-3m", "property": "refractive index and optical absorption", "method": {"name": "r²SCAN+rVV10 by independent particles, moved to HSE06's gap, without excitons, local fields, phonons or spin–orbit coupling", "program": "dft", "known_error": "In our tests on 54 crystals with direct gaps over 1.2 eV, it missed the refractive index measured below the gap by 3% on average, while Abbe numbers were about a quarter too high, and absorption near the edge was often only half the measured."}, "notes": ["The onsets share the error of HSE06's gap. In our tests on 56 compounds of Tl, Pb or Bi, HSE06 without spin–orbit coupling missed the measured gap by 0.5 eV on average, and was usually too wide.", "The remaining notes are on the crystal's structure and ground state.", "Nearly all the compounds of Fr from which the hull is built are copies of like elements' compounds, so a missing competing phase is likelier than usual.", "Without spin–orbit coupling, the gap in r²SCAN+rVV10 of a compound of Pb, Bi or Po can be far wider than the real one, as it is in PbTe and Bi₂Te₃.", "With spin–orbit coupling a gap in r²SCAN+rVV10 is usually too narrow, so it needn't be nearer the real one than the gap without."], "caution": "Some of these results are doubtful; see the notes after them.", "structure": {"cell": {"a": 11.373}, "sites": [["Fr", "8c", 0.25, 0.25, 0.25], ["Na", "4a", 0, 0, 0], ["Bi", "4b", 0.5, 0.5, 0.5], ["Br", "24e", 0.2505, 0, 0]], "relaxed_in": "r²SCAN+rVV10", "starting_structure": "a guess, made by putting other elements into another crystal's structure, with its cell estimated from like compounds, by learned potentials and a fit to DFT's volumes"}, "values": {"refractive_index_at_long_wavelengths": 1.94, "electronic_permittivity": 3.76, "refractive_index_at_589_nm": 2.01, "abbe_number": 17, "onset_of_direct_absorption_at_1_per_μm_eV": 4.09, "onset_above_band_gap_eV": 0.23, "onset_of_direct_absorption_at_10_per_μm_eV": 4.23, "direct_absorption_at_589_nm_per_μm": 0, "efficiency_of_an_ideal_solar_cell_0.5_μm_thick_by_direct_absorption_percent": 0.0}, "ground_state": {"method": "r²SCAN+rVV10", "program": "dft", "energy_above_hull_meV_per_atom": 1, "magnetic_order": "none"}, "notes_on_the_results": {"notes": ["Every transition is moved up by 0.42 eV, which makes the least direct gap 4.09 eV, as in HSE06. The band gap in HSE06 is 3.86 eV, and without phonons nothing is absorbed between the two.", "The transition across r²SCAN+rVV10's least direct gap, at L, is allowed: its Kane energy 2|p|²/m is 1.96 eV, as a mean over polarisations.", "Up to 11 eV, the mean ε₂, smoothed by 0.1 eV, has peaks of 5.5 at 5.0 eV, 5.2 at 5.7 eV and 5.0 at 8.6 eV.", "Spin–orbit coupling, which is left out, narrows the least direct gap by 0.70 eV, and may move the onsets by as much. A solar cell's efficiency could be far from this one."]}, "run_times": {"this_property": ["HSE06 single point with band energies (10 atoms, 16 k-points, bands at 2 k-points): 25 s on 16 vCPUs (Intel Xeon).", "r²SCAN+rVV10 single point with independent-particle optics, 2 runs (10 atoms, 4×4×4 k-mesh): 54 s (1 k-point for the optics, 30 empty bands) and 3.8 min (63 empty bands, k·p interpolation between the k-points) on 4 vCPUs (Intel Xeon).", "Together these used 25 vCPU-minutes."]}}